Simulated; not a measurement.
{"fragment": "Hf(HF)NF2", "formula": "HfHNF3", "face": "HfN(100)", "about": "Part of a network of reactions for the thermal atomic layer deposition of HfN on itself. The slab was cut from the crystal at rev-vdW-DF2's lattice (a = 4.529 Å), and is 6.9 Å thick, with its lowest 50% of atoms held and Hf and N outermost. In rev-vdW-DF2 it had the lowest surface energy of 6 endings with the film's own formula, of 6 low-index faces that aren't polar, each in its smallest cell. In rev-vdW-DF2's tests of this slab with Cl, CO and an adatom, a finer k-mesh than the energies' moved an energy of adsorption by up to 0.02 eV (1.1%), a wider cell (where the site was the same) by 0.01 eV (0.6%), and more held layers by 0.07 eV (3.0%), where the percentages are of those energies' mean size. Its low work function can bring the program's warning of density in the vacuum, but 7.5 Å more vacuum moved the energies of NH₃, NH₂ and Br by at most 0.001 eV (0.1% of their binding). Vibrations are taken on a rigid slab, so by the reduced mass the stretch of a bond to one of its N, other than H's, can be a quarter or more too low.", "method": "Plane-wave PAW DFT. rev-vdW-DF2 made the structures and vibrations, from starts that learned potentials proposed, and r²SCAN+rVV10, optB88-vdW and RPBE are single points on those structures. optB88-vdW is close kin to rev-vdW-DF2, so their agreement shows little, and RPBE has no dispersion, so it binds large fragments too weakly. A star marks what is adsorbed. Each fragment is alone in its cell on a clean face, where a film that grows is crowded and rough. Energies are electronic, with no zero-point energy unless they say so. The slab is Hf40N40, with its lowest 40 atoms held, in a cell of 1.03 nm² by 25 Å, with a dipole correction. Its k-mesh is 2×2 shifted for structures and 3×3 for energies, which are extrapolated from a Gaussian smearing of 0.2 eV. Each energy had a search for lower electronic states. rev-vdW-DF2's also tested for a magnet, and the other methods have spin only where it found one. Free molecules and solids were relaxed in rev-vdW-DF2 too, in cells and meshes of their own, and each method has one cutoff for them and the slab. Atoms count as bonded within 1.22 times the sum of their covalent radii plus 0.1 Å, and hollows of different stacking aren't told apart. Wavenumbers are with the slab held still, so by the reduced mass the stretch of a bond to one of its atoms is too low, by up to about half where that atom is much the lighter.", "search": "The learned potential PET-MAD relaxed 112 starts, which were made by docking it at random sites. It then tried 96 changes to the lowest. Another learned potential relaxed 144 more starts. DFT relaxed 3 of the proposed structures.", "known_errors": ["Against 9 binding energies of H, O and small molecules on Ru, Rh and Ir, derived from measurements, the mean absolute error was 0.33 eV (29% of the mean size) in rev-vdW-DF2, 0.49 (43%) in r²SCAN+rVV10, 0.33 (29%) in optB88-vdW and 0.29 (25%) in RPBE. In rev-vdW-DF2, all of them were too strong. RPBE's error is mostly that of NH₃ and two alkanes, which it binds too weakly or not at all. In rev-vdW-DF2, 7 differences between them of over 0.2 eV (0.61 on average) were 25% off, and 100% had the right sign. So rev-vdW-DF2 missed our pass mark (0.2 eV and 25%, with differences under 50% off and 85% right in sign). Trends between faces are barely tested. No measured case had a halogen, a precursor or a large ligand, or was on Mo or a compound.", "In all 26 whole reactions that were checked against tabulated enthalpies (of metal halides, carbonyls and RuO₄), all four methods put the way from the gaseous precursor to the film too far uphill, by a mean 1.6 to 1.9 eV a molecule (47% to 57% of the mean size). Their spread doesn't show this error, and how it's shared among the steps is unknown.", "A random 75 early fragments were searched again, about three times as hard and from another seed. In rev-vdW-DF2 that found a state over 0.1 eV lower (3% of a mean formation energy) in 6 of them, by at most 0.8 eV. The larger ones among them had had about 50 to 65 starts on PET-MAD, where later ones have 112."], "first_starts_that_became_something_else_on_PET-MAD": {"HfNF3* + H*": 47, "Hf(NH)F3*": 31, "HfNF2* + HF*": 7, "HfHNF3*": 4, "others": 3}, "formation_energy_eV": {"reaction": "Hf(solid) + 3 HF(g) + NH3(g) → Hf(HF)NF2* + 2.5 H2(g)", "rev-vdW-DF2": -5.89, "r²SCAN+rVV10": -6.61, "optB88-vdW": -6.38, "RPBE": -4.69, "range": "1.92 eV, 33% of their mean size (0.72 eV without RPBE)", "signs": "agree"}, "in_rev-vdW-DF2": {"bonded": "Hf to 4 Hf and 1 N; F to 1 Hf (×2); N to 1 Hf", "bonds_to_the_slab_Å": {"Hf1–N(s)": [2.12], "Hf1–Hf(s)": [3.0, 3.22, 3.29, 3.41], "F4–Hf(s)": [2.25], "F5–Hf(s)": [2.23], "N6–Hf(s)": [2.01]}, "own_bonds_Å": {"Hf1–F2": 2.36, "F2–H3": 0.97, "Hf1–F4": 2.2, "Hf1–F5": 2.08, "Hf1–N6": 1.87}, "bader_charge_e": -0.89, "bader_charges_e": {"Hf1": 2.1, "F2": -0.74, "H3": 0.72, "F4": -0.8, "F5": -0.78, "N6": -1.39}, "work_function_eV": {"clean": 2.87, "with_it": 3.28}, "d_band_centre_of_the_bonded_atoms_when_clean_eV": 1.44, "largest_move_of_a_slab_atom_Å": 0.31, "wavenumbers_cm-1": "56 80 103 110 143 153 180 214 263 281 295 375 424 584 663 762 861 3182", "poses_and_their_eV_above_it_on_the_structures_mesh": [["Hf to 4 Hf and 1 N; F to 1 Hf (×2); N to 1 Hf", 0.0], ["Hf to 4 Hf and 1 N; F to 1 Hf (×2); N to 1 Hf", 0.09]], "structure_Å": "Hf1 0.00 0.00 2.19; F2 0.24 -1.22 4.20; H3 -0.17 -1.94 3.69; F4 -0.71 -2.08 2.17; F5 1.17 1.71 2.16; N6 -1.69 0.80 2.14; Hf(s) 1.18 1.98 -0.06; Hf(s) 2.23 -1.17 -0.12; Hf(s) -1.99 0.95 0.15; Hf(s) -0.92 -2.22 -0.06; N(s) 0.12 -0.11 0.08"}, "run_times": ["a search for a fragment's poses with the learned potential PET-MAD (86 atoms): 830 s on 16 vCPUs (AMD EPYC).", "relaxations with a learned potential, and not DFT (86 atoms): 29 s on one shared H100.", "rev-vdW-DF2 relaxation of a slab, 4 runs (80 to 86 atoms): 41 to 740 s each on 16 vCPUs (AMD EPYC, Intel Xeon).", "rev-vdW-DF2 single point on a slab, with a search for lower electronic states, 3 runs (80 to 86 atoms): 50 to 645 s each on 16 vCPUs (AMD EPYC, Intel Xeon).", "r²SCAN+rVV10 single point on a slab, with a search for lower electronic states, 2 runs (80 to 86 atoms): 185 to 279 s each on 16 vCPUs (AMD EPYC, Intel Xeon).", "optB88-vdW single point on a slab, with a search for lower electronic states, 2 runs (80 to 86 atoms): 68 to 135 s each on 16 vCPUs (AMD EPYC, Intel Xeon).", "RPBE single point on a slab, with a search for lower electronic states, 2 runs (80 to 86 atoms): 60 to 110 s each on 16 vCPUs (AMD EPYC, Intel Xeon).", "rev-vdW-DF2 force constants of an adsorbate by finite differences in the DFT code (86 atoms): 1,163 s on 16 vCPUs (Intel Xeon)."]}